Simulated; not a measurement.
{"formula": "LaNiIn4", "space_group": "Pmma", "property": "Bader charges", "method": {"name": "r²SCAN, with Bader's analysis of the density", "program": "our DFT code", "known_error": "In our tests on over 100 crystals, our DFT code's and VASP's mean charges of an element differed by 0.01 e in the median, and by about 0.3 e at most, in perchlorates, where our DFT code's match a calculation with all the electrons."}, "notes": ["Sites are numbered by element in the order of the structure's list, and are given only where an element's atoms differ by 0.05 e or more.", "A Bader charge is not an oxidation state: in a salt it's usually smaller, and in an alloy it also counts how the atoms share the space.", "Our own script averages the atoms' charges, and gives any maximum of the density on a bond between two like atoms of a non-metal or metalloid to those atoms.", "Electrons between the atoms, as in an electride, count as an atom's unless the density has a maximum there."], "values": {"mean_charges_e": {"La": 1.33, "Ni": -0.58, "In": -0.19}, "charges_of_unlike_sites_e": {"In1": -0.01, "In2": -0.21, "In3": -0.27}, "mean_basin_volumes_Å3": {"La": 25.0, "Ni": 16.4, "In": 24.4}}, "structure": {"cell": {"a": 8.481, "b": 4.356, "c": 7.514}, "sites": [["La", "2e", 0.25, 0, 0.3807], ["Ni", "2e", 0.25, 0, 0.8086], ["In", "2a", 0, 0, 0], ["In", "2f", 0.25, 0.5, 0.0555], ["In", "4j", 0.0744, 0.5, 0.6859]], "relaxed_in": "r²SCAN", "starting_structure": "a guess, made by putting other elements into a structure that a learned potential had relaxed, and scaling its cell"}, "ground_state": {"method": "r²SCAN", "program": "our DFT code", "energy_above_hull_meV_per_atom": 99, "magnetic_order": "none"}, "notes_on_the_results": {"notes": ["The remaining notes are on the crystal's structure and ground state.", "The crystal lies 99 meV per atom above another structure of this formula, a measured one (COD 1536387) in space group Cmcm."]}, "run_times": {"this_property": ["Our DFT code, r²SCAN single point with Bader charges (12 atoms, 320 k-points): 12 s on 16 vCPUs (AMD EPYC)."]}}